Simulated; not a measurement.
{"formula": "ScTiB4", "space_group": "Immm", "property": "plasma frequency and Fermi velocity", "method": {"name": "r²SCAN", "program": "The DFT code and BoltzTraP2 26.3.1", "known_error": "In our tests on 28 metals, its plasma frequencies missed the measured ones by 13% in the median and were mostly too high, most of all in the magnets Fe and FeSn, at 1.7 and 2.6 times the measured."}, "notes": ["BoltzTraP2 interpolated the bands from 561 irreducible k-points. The sums over the Fermi surface are at 300 K, without spin–orbit coupling. The plasma frequency is Drude's, unscreened. All electrons are taken to have one mean free path λ, which isn't calculated. Correlations that make electrons heavier are left out."], "structure": {"cell": {"a": 3.078, "b": 5.337, "c": 6.751}, "sites": [["Sc", "2a", 0, 0, 0], ["Ti", "2c", 0.5, 0.5, 0], ["B", "8l", 0, 0.3337, 0.2489]], "relaxed_in": "r²SCAN", "starting_structure": "a calculated one from the Alexandria database"}, "values": {"plasma_frequency_eV": 5.01, "rms_fermi_velocity_1e5_m_per_s": 6.4, "resistivity_times_mean_free_path_1e-16_ohm_m2": 12.8, "lowest_plasma_frequency_eV": 4.84, "highest_plasma_frequency_eV": 5.14, "resistivity_times_mean_free_path_along_best_axis_1e-16_ohm_m2": 12.3, "resistivity_times_mean_free_path_along_worst_axis_1e-16_ohm_m2": 13.8}, "ground_state": {"method": "r²SCAN", "program": "dft", "energy_above_hull_meV_per_atom": 20, "magnetic_order": "none"}, "notes_on_the_results": {"notes": ["The plasma frequency is 5.14 eV along c, 5.05 along a and 4.84 along b, with a root mean square of 5.01. On their own k-mesh, these sums have 0.22 states per eV and atom at the Fermi level.", "The resistivity times λ is 12.3 × 10⁻¹⁶ Ω m² along a, 12.4 along c and 13.8 along b, with a harmonic mean of 12.8.", "The remaining notes are on the crystal's structure and ground state.", "Another structure of this formula, one from OQMD in space group P6/mmm, lies 18 meV per atom below the crystal."]}, "run_times": {"this_property": ["r²SCAN single point with band energies, 3 runs (6 atoms, 864 k-points): from 8 s (bands at 200 k-points) to 15 s (bands at 320 k-points) on 4 vCPUs (Intel Xeon), summing to 34 s.", "BoltzTraP2, band interpolation and Boltzmann transport, 2 runs (6 atoms, 3 bands): 7 s (200 irreducible k-points) and 8 s (561 irreducible k-points) on 4 vCPUs (AMD EPYC).", "Together these used 3.3 vCPU-minutes."]}}